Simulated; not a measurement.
{"formula": "Sr8PtSi2O14", "space_group": "C2", "property": "second-order optical susceptibility", "method": {"name": "r²SCAN perturbation theory to third order, for the electrons at low frequency with the ions held", "program": "The DFT code, with our own scripts for the figures over directions", "known_error": "In our tests on 17 crystals with gaps over 1.5 eV in r²SCAN, a main entry was typically 15% from the one measured with infrared light and at worst 3 times it, in NaNO₂, and small entries were far rougher."}, "notes": ["The response has local fields but no excitons, and keeps r²SCAN's own gap, which is about 2.7 eV on its k-mesh, though a mesh can miss the band edges.", "d is half of χ⁽²⁾, in Voigt's notation with x along a, y along b and z normal to both. Symmetry, and Kleinman's at low frequency, gives the entries that aren't listed, and all change sign in the inverted crystal.", "A powder's d is Kurtz and Perry's root mean square over orientations, which ignores phase matching. The largest d is a size, without its sign.", "Miller's ratio is the powder's d over the cube of the mean linear susceptibility.", "The values leave out spin–orbit coupling.", "The remaining notes are on the crystal's structure and ground state.", "In our tests on compounds of Rh, Ir, Pd, Pt or Au with oxygen or a halogen, the gap in r²SCAN was typically 30 to 50% narrower than HSE06's, which may itself be too wide."], "values": {"powder_d_pm_per_V": 0.7, "largest_d_with_pump_and_harmonic_polarised_alike_pm_per_V": 1.55, "light_polarised_for_that_d": "along b", "d_pm_per_V": {"d22": -1.55, "d16": 0.64, "d23": 0.32, "d14": -0.04}, "refractive_indices_for_light_polarised": {"along b": 1.844, "at θ = 51° from z and φ = 180° from x": 1.874, "at θ = 39° from z and φ = 0° from x": 1.887}, "miller_ratio_pm_per_V": 0.045}, "structure": {"cell": {"a": 18.93, "b": 5.729, "c": 7.183, "beta": 110.54}, "sites": [["Sr", "4c", 0.0225, 0, 0.8007], ["Sr", "4c", 0.0924, 0.4808, 0.4596], ["Sr", "4c", 0.167, 0.5014, 0.9956], ["Sr", "4c", 0.1852, 0.9958, 0.292], ["Pt", "2a", 0, 0.5003, 0], ["Si", "4c", 0.1712, 0.9787, 0.7063], ["O", "4c", 0.0383, 0.5033, 0.7598], ["O", "4c", 0.0802, 0.261, 0.1414], ["O", "4c", 0.0799, 0.7381, 0.1406], ["O", "4c", 0.0874, 0.0205, 0.541], ["O", "4c", 0.1737, 0.0283, 0.9315], ["O", "4c", 0.1974, 0.7086, 0.6965], ["O", "4c", 0.2302, 0.1551, 0.6565]], "relaxed_in": "r²SCAN", "starting_structure": "a calculated one from the Materials Project"}, "ground_state": {"method": "r²SCAN", "program": "dft", "energy_above_hull_meV_per_atom": 3, "magnetic_order": "none"}, "run_times": {"this_property": ["r²SCAN DFPT Raman tensors and χ⁽²⁾ with their ground state (25 atoms, 4×4×4 k-mesh, further k-points of its own for the field's response): 3.4 min on 16 vCPUs (AMD EPYC)."]}}